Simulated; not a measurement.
{"formula": "MnNi5", "space_group": "Cmmm", "property": "surface energy and work function", "of": {"face": "(1 3 1)", "termination": "MnNi5, with MnNi5 at 2.04 Å beneath it as cut"}, "method": {"name": "r²SCAN on a slab", "program": "dft", "known_error": "In our r²SCAN tests on four faces of Fe and Ni, work functions were 0.25 to 1.0 eV too low, and Fe's mean surface energy matched measurement; other magnets' are untested."}, "notes": ["The slab was started in the crystal's magnetic order, and no other was tried at the face.", "The surface stress is rough: in our test on one face of a metal, it went from 0.8 to 1.9 N/m with the mesh and the thickness.", "The moments are sizes, for each element's outermost atoms, however deep those lie. Each is within a sphere whose radius is about 0.4 of its atom's shortest bond, so a change in that bond at the face changes the value by that alone.", "The cut breaks 37.2 Ni–Ni (2.44 to 2.52 Å) and 18.6 Mn–Ni (2.49 to 2.52 Å) bonds per nm², for the two new faces together.", "The slab is bare and stoichiometric. A learned potential (PET-OMat) chose its cut and starting positions, from which r²SCAN relaxed it. A reconstruction may have been missed, and no other thickness was tried.", "The remaining notes are on the crystal's structure and ground state.", "r²SCAN can give a metal moments that are too large, or that the real one lacks, and can choose the wrong order."], "structure": {"cell": {"a": 3.525, "b": 10.567, "c": 3.529}, "sites": [["Mn", "2a", 0, 0, 0], ["Ni", "2c", 0.5, 0, 0.5], ["Ni", "4i", 0, 0.332, 0], ["Ni", "4j", 0, 0.1701, 0.5]], "relaxed_in": "r²SCAN", "starting_structure": "a calculated one from the Alexandria database", "slab": {"atoms": 36, "thickness_A": 12.2, "surface_cell": {"a": 4.99, "b": 6.59, "gamma": 79.1}}}, "values": {"surface_energy_J_per_m2": 2.15, "work_function_eV": 4.77, "tensile_surface_stress_averaged_over_directions_N_per_m": 1.7, "outer_atoms_move_out_from_slab_middle_A": {"Ni": -0.05, "Mn": 0.1}, "moment_within_spheres_of_topmost_atoms_μB": {"Ni": 0.81, "Mn": 3.83}, "their_moment_within_spheres_in_the_crystal_μB": {"Ni": 0.76, "Mn": 3.53}}, "ground_state": {"method": "r²SCAN", "program": "dft", "energy_above_hull_meV_per_atom": 7, "magnetic_order": "ferromagnetic"}, "run_times": {"this_property": ["The learned potential PET-OMat, first guess at the structure, which DFT may not use (6 atoms): 7 s on 4 vCPUs (Intel Xeon).", "The learned potential PET-OMat, screening and relaxations of candidate slabs, 3 runs (at most 96 atoms): from 26 s (1 face) to 80 s (13 faces) on 16 vCPUs, summing to 2.4 min.", "r²SCAN relaxation in a fixed cell (36 atoms, 48 k-points, spin-polarised, cell with vacuum, 4 steps): 1.7 min on 16 vCPUs (AMD EPYC).", "r²SCAN relaxation in a fixed cell, 2 runs (121 k-points, spin-polarised, cell with vacuum, 4 steps): 3.2 min (12 atoms) and 6.5 min (18 atoms) on 4 vCPUs (Intel Xeon).", "r²SCAN single point (36 atoms, 99 k-points, spin-polarised, cell with vacuum): 2.2 min on 16 vCPUs (AMD EPYC).", "r²SCAN single point, 5 runs (spin-polarised): from 56 s (6 atoms, 4,864 k-points) to 3.2 min (6 atoms, 3,168 k-points) on 4 vCPUs, summing to 10 min.", "Together these used 3.1 vCPU-hours.", "These runs were for 3 cuts of its faces together."]}}